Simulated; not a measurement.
{"formula": "TeSe2", "space_group": "R-3m", "property": "point defect", "of": {"defect": "Sn on Te's site"}, "method": {"name": "DD-RSH-CAM supercell at one k-point, with the atoms held where r²SCAN+rVV10 left them after a search in PBEsol, and corrected for its size", "program": "VASP 6.6.1, with our DFT code for the band gap and the permittivities, and pydefect 0.10.1 for the correction", "known_error": "This sort of defect wasn't checked systematically, but donors' levels deeper than 0.1 eV were 0.4 eV from measured ones on average, and anion vacancies' 0.2 eV."}, "notes": ["Those differ slightly, which adds to the error of any difference between the runs, and can by itself fail a check.", "Charges from 0 to −2 were calculated, in a supercell of 48 atoms whose images lie 11.0 Å apart. There, at one mean-value k-point, away from Γ, VASP relaxed nine defect structures with PBEsol, and then, with r²SCAN+rVV10, the best at each charge that the defect held. A relaxation stops, often at its first step in the second functional, once it is predicted to gain under 4 meV more in the first or 8 meV in the second, and that gain is counted. One that runs out of steps may have up to 50 meV left. The size correction (after Kumagai and Oba) uses a static permittivity of 10 to 165 by axis, from our DFT code's perturbation theory with r²SCAN. That functional gives this crystal a direct gap of only 0.25 eV, so the permittivity is a rough one, from a coarse k-mesh that avoids the points of high symmetry.", "Only the nearest neighbours are listed, so longer bonds may be left out.", "The remaining notes are on the crystal's structure and ground state.", "The ground state's two gaps alone don't show whether spin–orbit coupling has inverted the bands.", "With spin–orbit coupling a gap in r²SCAN+rVV10 is usually too narrow, unless the bands are inverted, so it needn't be nearer the real one than the gap without."], "caution": "The crystal's structure or ground state is in some doubt; see the notes after the results.", "values": {"host_band_gap_eV": 0.34, "stable_charges": [0], "further_charges_may_be_stable": true, "transition_levels": []}, "structure": {"cell": {"a": 3.937, "c": 18.792}, "sites": [["Te", "3a", 0, 0, 0], ["Se", "6c", 0, 0, 0.2448]], "relaxed_in": "r²SCAN+rVV10", "starting_structure": "a calculated one from the Alexandria database"}, "ground_state": {"method": "r²SCAN+rVV10", "program": "our DFT code", "energy_above_hull_meV_per_atom": 19, "magnetic_order": "none"}, "notes_on_the_results": {"notes": ["VASP then ran DD-RSH-CAM on one of the defect's structures and on the perfect cell, with the atoms held. Those are the states that were stable in r²SCAN or might become so, and the hybrid hasn't tested any other charge. The valence-band top is the perfect cell's highest level, moved by r²SCAN's step from its k-point to the true top, and the gap of 0.3 eV is DD-RSH-CAM's by our DFT code. These values leave out spin–orbit coupling, which narrows the ground state's gap by 0.12 eV. DD-RSH-CAM's share of exact exchange falls from 100% at short range to 5% at long range, which is the inverse of the crystal's electronic permittivity, and is half way between at 0.4 Å.", "The defect is neutral at every Fermi level, with no level found in the gap. No positive state was found to be stable in the gap. No negative state was found to be stable in the gap.", "Counting from the valence-band top, the study from r²SCAN+rVV10's energies, in HSE06's gap of 0.4 eV, has no level in the gap.", "At a charge of 0, it has 6 Se at 2.71 to 2.75 Å, where Te had 6 Se at 2.82 Å.", "No run was made at a positive charge, since the search stops where PBEsol shows no level of the defect's own for more holes, so such a state isn't ruled out.", "The remaining notes are on the crystal's structure and ground state.", "The crystal lies 19 meV per atom above another structure of this formula, one from the Materials Project in space group C2, whose strongest bonds, judged by their lengths, form chains.", "In r²SCAN+rVV10, a gap as narrow as this crystal's is often half the real one, or less."]}, "run_times": {"this_property": ["Our DFT code, r²SCAN DFPT permittivity and Born charges with their ground state (3 atoms, 500 k-points, further k-points of its own for the field's response): 67 s on 4 vCPUs (AMD EPYC).", "Our DFT code, RPA@r²SCAN dielectric matrix at one q-point with its ground state (3 atoms, 4 k-points, 755 empty bands, 150 eV screening cutoff): 6 s on 4 vCPUs (AMD EPYC).", "Our DFT code, DD-RSH-CAM single point (3 atoms, 196 k-points): 21 s on 16 vCPUs (AMD EPYC).", "Our DFT code, DD-RSH-CAM's screened stand-in single point with band energies, 3 runs (3 atoms, 196 k-points, bands at 3 k-points): 31 to 41 s each on 16 vCPUs (AMD EPYC), summing to 1.7 min.", "Our DFT code, r²SCAN single point, 2 runs (3 atoms): 6 s (108 k-points) and 6 s (500 k-points) on 4 vCPUs (AMD EPYC).", "Our DFT code, r²SCAN single point with band energies, 5 runs (3 atoms, 256 k-points): from 5 s (bands at 15 k-points) to 9 s (bands at 156 k-points) on 4 vCPUs (AMD EPYC), summing to 31 s.", "Our DFT code, HSE06 single point with band energies, 2 runs (3 atoms, 196 k-points, bands at 3 k-points): 26 to 27 s each on 16 vCPUs (AMD EPYC).", "Our DFT code, r²SCAN DFPT permittivity and Born charges with their ground state (3 atoms, 108 k-points): 91 s on 4 vCPUs (AMD EPYC).", "Our DFT code, r²SCAN DFPT Γ-point phonons with their ground state (3 atoms, 108 k-points): 2.6 min on 4 vCPUs (AMD EPYC).", "pydefect, finite-size charge corrections, 8 runs: 3 to 4 s each on 4 vCPUs (AMD EPYC), summing to 26 s.", "Its runs, timed or not, include those on the perfect crystal, and the semilocal search for the defect's structures."]}}